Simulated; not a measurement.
{"formula": "LaY4Te5", "space_group": "Immm", "property": "optical response and colour of a metal", "method": {"name": "r²SCAN+rVV10", "program": "dft", "known_error": "In our tests on 21 metals, its reflectance near 633 nm missed the measured one by 4 percentage points in the median, but by 19 to 28 in copper, TiN and AuAl₂, and in an earlier test by 38 in VN."}, "notes": ["The spectrum is that of independent particles, without local fields or spin–orbit coupling. The free electrons' damping isn't calculated, but taken as 0.1 eV. The transitions between bands are smeared by 0.1 eV, and their lifetimes, which would smooth peaks and dips, are left out.", "A reflectance is a flat surface's at normal incidence, and the colour is that of its mirror reflection in daylight. They and ε are means over polarisations. The film is free-standing and has that mean ε, and the sunlight is AM1.5G. The sphere is far smaller than the wavelength, and a value for a range is a mean over photon energy. The dip is the lowest clear local minimum from 390 to 750 nm, and its place is only rough.", "r²SCAN+rVV10 misplaces the f levels of La, so the transitions from or to them are unreliable.", "The lowest plasmon is taken as the first energy at which ε₁ rises through zero with an ε₂ under 2, or under 5 if that zero is sharp. The strongest peak of energy loss can lie far higher. Over 8 eV ε₁ often grazes zero, so the plasmon can be many eV wide, and another zero could have counted. Its energy hasn't been tested against measurement."], "values": {"unscreened_plasma_energy_of_free_electrons_eV": 5.25, "least_unscreened_plasma_energy_over_polarisations_eV": 5.07, "polarisation_of_plasmon_and_onset": "none, as they are those of the mean ε", "lowest_plasmon_eV": 15.69, "interband_onset_eV": null, "reflectance_percent": {"450 nm": 10, "550 nm": 23, "633 nm": 42, "650 nm": 45}, "permittivity_at_633_nm": {"ε1": -1.8, "ε2": 3.2}, "dip_in_reflectance": {"wavelength_nm": 470, "reflectance_percent": 9}, "interband_ε2": {"0.5 eV": 7.6, "0.75 eV": 3.6, "1 eV": 2.6, "1.25 eV": 2.3, "1.5 eV": 2.6, "2 eV": 2.8, "3 eV": 1.7, "5 eV": 9.0}, "plasmonic_quality_−ε1/ε2_at_633_nm": 0.56, "colour_CIELAB": {"L*": 57, "a*": 17, "b*": 29, "C*": 34}, "sunlight_absorbed_by_an_opaque_piece_percent": 44, "daylight_through_a_10_nm_film_percent": 75, "width_of_hyperbolic_range_eV": 0.0, "absorption_of_a_small_sphere_in_water_um2_per_um3": {"400 to 700 nm": 27, "700 to 1350 nm": 18}, "mean_interband_ε2_from_800_to_2500_nm": 3.2}, "structure": {"cell": {"a": 4.354, "b": 6.214, "c": 22.087}, "sites": [["La", "2a", 0, 0, 0], ["Y", "4i", 0, 0, 0.2037], ["Y", "4i", 0, 0, 0.402], ["Te", "2d", 0.5, 0, 0.5], ["Te", "4j", 0.5, 0, 0.1069], ["Te", "4j", 0.5, 0, 0.3023]], "relaxed_in": "r²SCAN+rVV10", "starting_structure": "a calculated one from the Alexandria database"}, "ground_state": {"method": "r²SCAN+rVV10", "program": "dft", "energy_above_hull_meV_per_atom": 35, "magnetic_order": "none"}, "notes_on_the_results": {"notes": ["The free electrons' plasma energy is 5.25 eV (5.1 along a, 5.4 along b and 5.3 along c). The mean ε₁ first rises through zero at 2.26 eV, but with an ε₂ of 2.6 that is too damped to count as a plasmon. With such a loss a zero counts only if its width is under a fifth of its energy, and this one's width is 0.88 eV. The lowest zero that is sharp, or has little loss, is the plasmon at 15.69 eV.", "Up to 8 eV, the mean ε₂ of the transitions between bands has local peaks of 3.0 at 1.8 eV and 9.4 at 5.3 eV. It is already over 1 at 0.3 eV, the lowest energy that is looked at, so no onset is given. A clear window, in which it stays under 1 just above the plasmon, is looked for only where the plasmon lies under 5 eV.", "Between 0.5 and 5 eV, a small sphere of it in water absorbs with its most prominent peak at 1.81 eV, where its cross-section for each volume is 55 μm² per μm³ and ε is −3.1 + 3.1i for the polarisation that absorbs most. The sphere's plasmon needs ε₁ near −3.5 and a small ε₂.", "From 6.11 eV to 6.32 eV, ε₁ is negative for one polarisation and positive for another. But to count as hyperbolic it has to be larger in size than ε₂ in both, and no such range is 0.05 eV wide. Within that stretch it comes nearest at 6.23 eV, where ε is −0.38 + 8.0i along a, 0.50 + 8.4i along b and −0.56 + 8.8i along c."]}, "run_times": {"this_property": ["r²SCAN+rVV10 single point with independent-particle optics (10 atoms, 240 k-points, 120-point k-mesh for the optics, 183 bands, k·p interpolation between the k-points): 80 s on 16 vCPUs (AMD EPYC)."]}}